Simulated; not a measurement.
{"formula": "VGeSb", "space_group": "P4/nmm", "property": "relaxed structure and formation energy", "method": {"name": "r²SCAN", "program": "dft", "known_error": "On compounds other than oxides and halides in our tests, it missed measured formation enthalpies by 0.06 eV per atom and volumes by 1.6% on average. Its competing phases and elements may have used any of our builds. Put on one zero, their energies agreed within 0.13 meV per atom in nine of ten, but about one magnetic run in fifty ended in another state."}, "notes": ["A learned potential took the relaxation's first steps, and DFT finished it. No distortion of lower symmetry was looked for, except any that an order of spins or orbitals brings, so the crystal may be unstable against one.", "The values with spin–orbit coupling rest on a further run, with no atom moved. All the others leave it out.", "The hull is built from a list of measured and predicted phases of these elements, in the same method. Most of those were relaxed by a learned potential and then loosely by DFT, which in a few left the potential's cell as it was.", "In our tests the cohesive energies of 22 transition metals missed by 0.4 eV per atom on average, and a compound carries its elements' errors in proportion.", "The states at the Fermi level are averaged over about 0.1 eV.", "The formation energy is relative to bcc V, diamond Ge and rhombohedral Sb.", "Our list of phases has no other structure of this formula, so none was compared."], "values": {"formation_energy_eV_per_atom": -0.164, "energy_above_hull_meV_per_atom": 60, "cohesive_energy_eV_per_atom": 3.86, "band_gap_eV": 0.0, "states_at_fermi_level_per_eV_per_atom": 0.26, "unenhanced_sommerfeld_coefficient_mJ_per_K2_per_mol_of_atoms": 0.61, "density_g_per_cm3": 7.86, "volume_Å3_per_atom": 17.29, "magnetic_order": "none", "formation_energy_with_spin_orbit_eV_per_atom": -0.163, "band_gap_with_spin_orbit_eV": 0.0, "states_at_fermi_level_with_spin_orbit_per_eV_per_atom": 0.26, "dimensions_of_bonding": 3, "is_polar": false, "nearest_neighbours_Å": {"Ge–Ge": 2.57, "V–Ge": 2.64, "V–Sb": 2.79}, "neighbours": {"V": "4 Ge at 2.64 Å and 5 Sb (4 at 2.79 and 1 at 2.94 Å)", "Ge": "4 Ge at 2.57 Å and 4 V at 2.64 Å", "Sb": "5 V (4 at 2.79 and 1 at 2.94 Å) and 4 Sb at 3.17 Å"}, "shortest_distances_of_other_pairs_Å": {"Ge–Sb": 3.51, "V–V": 3.63}, "lowest_mixture_of_other_formulas": [{"formula": "V5Ge3", "space_group": "I4/mcm", "share_of_atoms": 0.533, "formation_energy_eV_per_atom": -0.422, "structure_is_from": "the Materials Project"}, {"formula": "Sb", "share_of_atoms": 0.333}, {"formula": "Ge", "share_of_atoms": 0.133}], "energy_above_that_mixture_meV_per_atom": 60}, "structure": {"origin_choice": 2, "cell": {"a": 3.633, "c": 7.859}, "sites": [["V", "2c", 0.25, 0.25, 0.2437], ["Ge", "2a", 0.75, 0.25, 0], ["Sb", "2c", 0.25, 0.25, 0.6182]], "relaxed_in": "r²SCAN", "before_relaxation": {"source": "a calculated one from the Alexandria database", "space_group": "P4/nmm", "origin_choice": 2, "cell": {"a": 3.655, "c": 7.898}, "sites": [["V", "2c", 0.25, 0.25, 0.2441], ["Ge", "2a", 0.75, 0.25, 0], ["Sb", "2c", 0.25, 0.25, 0.6181]]}}, "notes_on_the_results": {"notes": ["The relaxed crystal is itself among the listed phases, one built by analogy with a form of NbGeSb.", "No lower state came from starting with parallel spins. The first, coarse run had moments, which died in the relaxation.", "It has no gap, as the valence and conduction bands overlap, by at least 0.42 eV.", "With spin–orbit coupling it has no gap, as the valence and conduction bands overlap by at least 0.41 eV. Without it there is none, as they overlap by at least 0.42 eV. The two overlaps come from different k-points, so a change in them needn't all be the coupling's."]}, "run_times": {"relaxation_and_ground_state": ["The learned potential PET-OMat, first guess at the structure, which DFT may not use (6 atoms): 12 s on 4 vCPUs (AMD EPYC).", "r²SCAN single point, 5 runs (6 atoms): from 6 s (294 k-points, light settings) to 11 s (800 k-points) on 4 vCPUs (AMD EPYC), summing to 44 s.", "r²SCAN relaxation, 2 runs (6 atoms, 384 k-points, spin-polarised, 5 steps): 10 s each on 16 vCPUs (AMD EPYC).", "r²SCAN single point with band energies, 3 runs (6 atoms, 432 k-points): from 7 s (bands at 13 k-points) to 18 s (bands at 205 k-points) on 4 vCPUs (AMD EPYC), summing to 32 s.", "r²SCAN single point with band energies (6 atoms, 432 k-points, bands at 614 k-points): 10 s on 16 vCPUs (Intel Xeon).", "r²SCAN single point with density of states (6 atoms, 216 k-points, 1,728-point k-mesh for the density of states): 15 s on 4 vCPUs (AMD EPYC).", "r²SCAN+SOC single point with density of states (6 atoms, 216 k-points, 1,728-point k-mesh for the density of states): 14 s on 16 vCPUs (AMD EPYC).", "r²SCAN+SOC single point with band energies (6 atoms, 216 k-points, bands at 14 k-points): 16 s on 4 vCPUs (AMD EPYC).", "Together these used 20 vCPU-minutes."]}}